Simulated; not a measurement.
{"formula": "Re2C", "space_group": "P6_3/mmc", "property": "relaxed structure and ground state", "method": {"name": "r²SCAN0", "program": "dft", "in_general": "The crystal is relaxed with density functional theory in a plane-wave PAW code, using r²SCAN0, a hybrid of r²SCAN with a quarter of exact exchange, with spin. DFT starts from a learned potential's guess (PET-MAD or PET-OMat) where that lies near the starting structure, and from the starting structure too where the guess goes far. A few collinear magnetic orders are tried wherever a moment survives, and the relaxation keeps the starting symmetry unless such an order lowers it. All this is at 0 K, for perfectly ordered crystals, without zero-point energy, spin–orbit coupling, a Hubbard U or long-range dispersion forces. Here r²SCAN relaxes each crystal first and searches its magnetic orders. r²SCAN0 then relaxes it again on a coarser k-mesh, and its energy is corrected to the usual mesh by the change that r²SCAN shows between the two. In HSE06, where we tested it, that leaves an error of about 2 meV per atom in an insulator, and up to 20 in a metal. Where both functionals give a crystal no moments and a gap of over 0.15 eV, and r²SCAN shows that the coarser mesh displaces its structure, that is corrected in the same way."}, "notes": ["r²SCAN0 began from r²SCAN's result, and ran on a coarser k-mesh. Its energy is corrected to the usual mesh by the change that r²SCAN shows between the two, which in a metal leaves it uncertain by 5 to 20 meV per atom."], "values": {"volume_Å3_per_atom": 11.27, "density_g_per_cm3": 18.87, "formation_energy_eV_per_atom": -0.156, "band_gap_eV": 0.0, "magnetic_order": "none"}, "structure": {"cell": {"a": 2.829, "c": 9.758}, "sites": [["Re", "4f", "1/3", "2/3", 0.6081], ["C", "2c", "1/3", "2/3", 0.25]], "relaxed_in": "r²SCAN0", "starting_structure": "a calculated one from the Materials Project", "before_relaxation": {"space_group": "P6_3/mmc", "cell": {"a": 2.856, "c": 9.863}, "sites": [["Re", "4f", "1/3", "2/3", 0.6083], ["C", "2c", "1/3", "2/3", 0.25]]}}, "notes_on_the_results": {"notes": ["Relaxed Re₂C: space group P6_3/mmc, 6 atoms in the primitive cell, 11.27 Å³ per atom, 18.87 g/cm³", "Neighbours: Re has 3 C at 2.14 Å and 10 Re (3 at 2.67, 1 at 2.77 and 6 at 2.83 Å). C has 6 Re at 2.14 Å [CRe₆ trigonal prism].", "Formation energy: −0.156 eV per atom, from hcp Re (space group P6_3/mmc) and graphite (space group P6_3/mmc).", "Magnetism: no moments. No lower state with moments came from a search in r²SCAN, or from a start with high spins in r²SCAN0.", "r²SCAN had relaxed the crystal to 11.51 Å³ per atom.", "Band gap (r²SCAN0): none, so it is a metal."]}, "run_times": {"this_calculation": ["r²SCAN single point, 7 runs (6 atoms): from 4 s (192 k-points, spin-polarised) to 11 s (576 k-points, spin-polarised, light settings) on 4 vCPUs, summing to 42 s.", "r²SCAN relaxation, 2 runs (6 atoms): 6 s (676 k-points, 6 steps) and 7 s (1,445 k-points, 4 steps) on 4 vCPUs.", "r²SCAN0 single point, 3 runs (6 atoms, 243 k-points): from 54 s to 76 s (spin-polarised) on 16 vCPUs, summing to 3.2 min.", "r²SCAN0 relaxation (6 atoms, 243 k-points, 5 steps): 80 s on 16 vCPUs (AMD EPYC).", "Together these used 76 vCPU-minutes."]}}